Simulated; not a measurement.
{"material": "amorphous Y₀.₈B₀.₂O₁.₀₉N₀.₂₇ on GaN", "family": "amorphous insulators on GaN and silicon carbide", "design": {"channel": "GaN", "host": "Y", "guest": "B", "share": 0.2, "nitrogen": 0.2}, "what": "one cell of amorphous Y₀.₈B₀.₂O₁.₀₉N₀.₂₇", "formula": "Y35B9N12O48", "method": "Quenched from the melt with the learned potential PET-MAD, which also gave the vibrations, and relaxed with its cell in r²SCAN (our DFT code). The gap with vibrations is from one snapshot, so its difference from the gap at rest is noisy. A gap is at Γ. It passes over one filled level for every 20 anions, and up to as many empty ones that are spread over fewer than ten atoms. The optical permittivity is from r²SCAN in VASP.", "check_against_measurements": {"summary": "Barriers for holes were compared with 18 photoemission values from three groups, mostly of simple oxides on GaN. A change of insulator within one group's values was 0.63 eV off, against 1.03 eV for predicting no change, but among the metal oxides alone it was hardly better than predicting no change. Barriers for electrons failed the same check (1.6 eV off, no better than no change), and oxynitrides, the interface's own dipole and the other properties are unchecked.", "properties": {"barrier for holes": {"bar": "missed, with an error in a change of 0.63 eV, where 0.5 was allowed and predicting no change gives 1.03", "least_change_taken_as_resolved": "0.65 eV"}}, "failed": {"barrier for electrons": "an error in a change of 1.63 eV, against a bar of 0.50 and 1.60 for predicting no change"}}, "known_limit": "Against 12 measured cases on GaN and SiC, ten of this method's conduction edges were within about 0.8 eV, as often high as low. MgO's was about 3 eV too low, and that of an oxide of Al and Ti 1.5 eV too high. So a change in the barrier for electrons between insulators was no better than predicting none.", "caveats": ["By our own rule, a cell is partly crystallised if its cations' strongest Bragg peak is over half a perfect crystal's. Glassy ones have 0.15 to 0.4 of it, and some lie between.", "The hybrid's gaps of these glasses can miss those of real films by about 2 eV either way. Silica's is 9.9 eV against a measured 8.9 (Afanas'ev and Stesmans, 2000), and MgO's barriers on GaN are 2.3 eV for holes and 0.1 for electrons, against a measured 1.2 and 2.8 (Supardan and colleagues, 2019)."], "quench_ps": 13.8, "partly_crystallised": false, "density_g_cm3": 4.48, "optical_permittivity_zz": 3.794, "gap_ev": {"r2scan": 3.343, "hse06": 4.215, "dielectric_dependent_pbe0": 5.051, "dielectric_dependent_pbe0_with_vibrations": 4.861}, "cations": {"B": {"anions_around": 2.444, "median_bond_angstrom": 1.362}, "Y": {"anions_around": 6.171, "median_bond_angstrom": 2.318}}, "largest_force_left_ev_angstrom": 0.054, "structure_from_learned_potential": {"lattice_angstrom": [[11.632, 0.0, 0.0], [0.0, 11.632, 0.0], [0.0, 0.0, 11.632]], "sites_fractional": [["B", 0.0229, 0.4624, 0.9768], ["B", 0.6659, 0.2439, 0.549], ["O", 0.931, 0.6171, 0.5925], ["Y", 0.8653, 0.9668, 0.9626], ["O", 0.5501, 0.6727, 0.8949], ["O", 0.3159, 0.6289, 0.6116], ["N", 0.0064, 0.8156, 0.7007], ["Y", 0.2134, 0.7902, 0.6823], ["O", 0.5723, 0.0299, 0.5428], ["Y", 0.4723, 0.1212, 0.4054], ["B", 0.0388, 0.5717, 0.6087], ["O", 0.7052, 0.4588, 0.4516], ["Y", 0.9878, 0.5016, 0.3553], ["Y", 0.77, 0.4789, 0.0704], ["B", 0.9582, 0.9161, 0.7283], ["Y", 0.2751, 0.2954, 0.9053], ["O", 0.3599, 0.3859, 0.7703], ["O", 0.401, 0.1368, 0.8637], ["O", 0.3363, 0.0256, 0.3082], ["N", 0.2338, 0.9877, 0.6976], ["O", 0.0982, 0.5281, 0.5157], ["Y", 0.3784, 0.7167, 0.9799], ["Y", 0.5004, 0.3101, 0.1804], ["O", 0.3517, 0.784, 0.3425], ["Y", 0.43, 0.8979, 0.1953], ["O", 0.9335, 0.5212, 0.9437], ["N", 0.9881, 0.1099, 0.0315], ["Y", 0.1326, 0.8364, 0.1196], ["Y", 0.5595, 0.0604, 0.9462], ["O", 0.1538, 0.7625, 0.4977], ["O", 0.4985, 0.1125, 0.1287], ["O", 0.3471, 0.1213, 0.5711], ["O", 0.7426, 0.6312, 0.7193], ["O", 0.1457, 0.5413, 0.2785], ["Y", 0.8774, 0.7731, 0.2081], ["O", 0.1198, 0.162, 0.2551], ["Y", 0.5681, 0.5944, 0.258], ["Y", 0.2583, 0.4986, 0.1262], ["O", 0.2415, 0.6877, 0.1055], ["O", 0.6379, 0.2127, 0.8141], ["N", 0.9122, 0.0181, 0.7528], ["N", 0.6421, 0.3915, 0.9438], ["Y", 0.2332, 0.4416, 0.642], ["Y", 0.2623, 0.6187, 0.4062], ["O", 0.2641, 0.9668, 0.0832], ["O", 0.3688, 0.5267, 0.9705], ["O", 0.1395, 0.2823, 0.6213], ["Y", 0.9922, 0.2591, 0.1635], ["Y", 0.5196, 0.8433, 0.4782], ["O", 0.766, 0.2033, 0.5273], ["O", 0.7536, 0.8898, 0.1509], ["O", 0.5663, 0.6526, 0.4368], ["Y", 0.2176, 0.913, 0.3981], ["Y", 0.6489, 0.7754, 0.0332], ["O", 0.2603, 0.8041, 0.8647], ["Y", 0.6298, 0.7848, 0.7572], ["Y", 0.971, 0.7951, 0.4876], ["O", 0.6088, 0.9826, 0.7685], ["N", 0.4116, 0.4775, 0.2816], ["O", 0.5023, 0.5577, 0.6597], ["Y", 0.9039, 0.667, 0.7927], ["O", 0.7382, 0.6452, 0.1375], ["N", 0.1507, 0.1454, 0.8754], ["Y", 0.7419, 0.6298, 0.529], ["O", 0.9986, 0.3182, 0.3743], ["O", 0.6132, 0.2147, 0.3094], ["O", 0.3475, 0.9198, 0.5392], ["O", 0.489, 0.8936, 0.995], ["O", 0.8731, 0.671, 0.3754], ["B", 0.0665, 0.1311, 0.9528], ["Y", 0.5017, 0.4956, 0.8466], ["Y", 0.2846, 0.1419, 0.173], ["Y", 0.9744, 0.0518, 0.3511], ["O", 0.8472, 0.16, 0.2517], ["N", 0.1079, 0.3993, 0.0161], ["O", 0.6498, 0.4254, 0.2025], ["Y", 0.7484, 0.0024, 0.6056], ["N", 0.5586, 0.2752, 0.567], ["O", 0.6938, 0.8183, 0.5746], ["O", 0.8868, 0.4173, 0.1995], ["O", 0.501, 0.7225, 0.1443], ["O", 0.4623, 0.7596, 0.6593], ["Y", 0.4985, 0.1327, 0.6911], ["B", 0.3566, 0.3871, 0.3545], ["B", 0.4282, 0.6498, 0.6428], ["Y", 0.0897, 0.1141, 0.6778], ["N", 0.0411, 0.8741, 0.2947], ["O", 0.1098, 0.0725, 0.4834], ["O", 0.7762, 0.8029, 0.887], ["O", 0.335, 0.3047, 0.0779], ["N", 0.3172, 0.4221, 0.4685], ["O", 0.8763, 0.9583, 0.478], ["Y", 0.5161, 0.4529, 0.5023], ["B", 0.6479, 0.2996, 0.8794], ["N", 0.3539, 0.267, 0.3205], ["O", 0.5621, 0.9512, 0.3179], ["B", 0.3079, 0.0123, 0.604], ["Y", 0.2809, 0.9916, 0.8876], ["Y", 0.1743, 0.2503, 0.4326], ["Y", 0.6841, 0.0613, 0.2052], ["O", 0.0866, 0.5703, 0.7161], ["Y", 0.766, 0.3207, 0.3356], ["O", 0.7247, 0.0733, 0.0201], ["O", 0.9679, 0.8172, 0.0454]]}, "structure_after_r2scan": {"lattice_angstrom": [[11.599, 0.095, 0.114], [0.095, 11.497, -0.397], [0.114, -0.397, 11.537]], "sites_fractional": [["B", 0.0227, 0.4645, 0.9591], ["B", 0.6889, 0.2918, 0.607], ["O", 0.9383, 0.5994, 0.5564], ["Y", 0.8563, 0.9469, 0.9453], ["O", 0.5456, 0.6635, 0.8817], ["O", 0.3013, 0.6459, 0.6293], ["N", 0.9751, 0.811, 0.6981], ["Y", 0.1759, 0.785, 0.6971], ["O", 0.5706, 0.0693, 0.5699], ["Y", 0.4479, 0.1103, 0.4144], ["B", 0.0417, 0.5593, 0.5946], ["O", 0.7177, 0.4621, 0.4415], ["Y", 0.972, 0.4965, 0.356], ["Y", 0.7604, 0.469, 0.0822], ["B", 0.9567, 0.9257, 0.7218], ["Y", 0.2849, 0.3004, 0.913], ["O", 0.3801, 0.3599, 0.7633], ["O", 0.4314, 0.1397, 0.8667], ["O", 0.3218, 0.0169, 0.2908], ["N", 0.2436, 0.9693, 0.6897], ["O", 0.1131, 0.4989, 0.5145], ["Y", 0.3677, 0.6987, 0.9681], ["Y", 0.4872, 0.3039, 0.1956], ["O", 0.3647, 0.7478, 0.3577], ["Y", 0.4375, 0.9273, 0.1598], ["O", 0.9244, 0.5139, 0.9387], ["N", 0.0187, 0.0408, 0.0217], ["Y", 0.1253, 0.8496, 0.087], ["Y", 0.5934, 0.0699, 0.9397], ["O", 0.1477, 0.7606, 0.4985], ["O", 0.5188, 0.1049, 0.1249], ["O", 0.3338, 0.1359, 0.5978], ["O", 0.7385, 0.6246, 0.6942], ["O", 0.1359, 0.5285, 0.2828], ["Y", 0.8705, 0.7794, 0.1955], ["O", 0.0794, 0.1822, 0.2446], ["Y", 0.5206, 0.6085, 0.25], ["Y", 0.2409, 0.4996, 0.1236], ["O", 0.2315, 0.6883, 0.1007], ["O", 0.6686, 0.1917, 0.8011], ["N", 0.9339, 0.0373, 0.7493], ["N", 0.6773, 0.3934, 0.9136], ["Y", 0.2474, 0.4519, 0.6659], ["Y", 0.2585, 0.5981, 0.4188], ["O", 0.2749, 0.974, 0.0689], ["O", 0.3687, 0.5084, 0.957], ["O", 0.1417, 0.3001, 0.6507], ["Y", 0.9322, 0.2016, 0.1269], ["Y", 0.5203, 0.8399, 0.4751], ["O", 0.7726, 0.2264, 0.5656], ["O", 0.7409, 0.8963, 0.1213], ["O", 0.5707, 0.6484, 0.4312], ["Y", 0.2291, 0.8851, 0.3847], ["Y", 0.6443, 0.7575, 0.0225], ["O", 0.2399, 0.8034, 0.8769], ["Y", 0.6343, 0.7813, 0.7518], ["Y", 0.9672, 0.8011, 0.4777], ["O", 0.6927, 0.9603, 0.8062], ["N", 0.3935, 0.4714, 0.2989], ["O", 0.4849, 0.57, 0.6563], ["Y", 0.8938, 0.6483, 0.7868], ["O", 0.7329, 0.6484, 0.1388], ["N", 0.175, 0.1374, 0.889], ["Y", 0.747, 0.6394, 0.5078], ["O", 0.9675, 0.3252, 0.4204], ["O", 0.6005, 0.2235, 0.3343], ["O", 0.3635, 0.951, 0.5086], ["O", 0.4941, 0.904, 0.9596], ["O", 0.8738, 0.6781, 0.3582], ["B", 0.093, 0.0897, 0.9518], ["Y", 0.5261, 0.483, 0.8202], ["Y", 0.248, 0.1486, 0.1794], ["Y", 0.9865, 0.0548, 0.3622], ["O", 0.8413, 0.1344, 0.272], ["N", 0.119, 0.4125, 0.9851], ["O", 0.6025, 0.4454, 0.1705], ["Y", 0.7478, 0.0215, 0.6261], ["N", 0.5953, 0.3516, 0.6411], ["O", 0.6885, 0.8291, 0.5704], ["O", 0.8683, 0.3808, 0.2044], ["O", 0.4824, 0.7368, 0.1241], ["O", 0.4593, 0.7768, 0.6568], ["Y", 0.4822, 0.1976, 0.6968], ["B", 0.349, 0.3781, 0.3717], ["B", 0.4164, 0.6678, 0.6478], ["Y", 0.1096, 0.1212, 0.6878], ["N", 0.0451, 0.876, 0.2865], ["O", 0.1169, 0.0931, 0.4897], ["O", 0.7778, 0.7674, 0.887], ["O", 0.324, 0.3011, 0.0914], ["N", 0.3307, 0.4154, 0.4933], ["O", 0.8751, 0.9682, 0.4841], ["Y", 0.5297, 0.4629, 0.4957], ["B", 0.6823, 0.292, 0.8561], ["N", 0.3338, 0.2569, 0.3317], ["O", 0.5538, 0.9543, 0.3208], ["B", 0.3132, 0.0162, 0.6032], ["Y", 0.3179, 0.9822, 0.8795], ["Y", 0.1506, 0.2788, 0.4569], ["Y", 0.6789, 0.0607, 0.218], ["O", 0.0778, 0.5803, 0.7069], ["Y", 0.7837, 0.2964, 0.3784], ["O", 0.7651, 0.1119, 0.038], ["O", 0.9587, 0.7986, 0.0341]]}, "run_times": ["r²SCAN and HSE06 on the channel's crystal in our DFT code (4 atoms): 11 s on 16 vCPUs (Intel Xeon).", "melt, quench and vibrations of the glass with PET-MAD, 6 runs (104 atoms): 889 to 1,071 s each on 4 vCPUs (Intel Xeon).", "r²SCAN relaxation of the glass in our DFT code, 6 runs (104 atoms): 426 to 1,480 s each on 16 vCPUs (Intel Xeon).", "levels of the glass in our DFT code, once with HSE06 and twice with dielectric-dependent PBE0, 6 runs (104 atoms): 268 to 472 s each on 16 vCPUs (Intel Xeon).", "melt and quench of the insulator on the channel with PET-MAD, 10 runs (285 atoms): 493 to 1,374 s each on 16 vCPUs (AMD EPYC, Intel Xeon).", "r²SCAN relaxation of the stack in our DFT code, 10 runs (375 atoms): 441 to 1,314 s each on 16 vCPUs (Intel Xeon)."]}